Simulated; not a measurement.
{"formula": "Cs4(HSeO4)2(H3AsO4)(SeO4)", "space_group": "P2_1", "property": "relaxed structure and formation energy", "method": {"name": "r²SCAN", "program": "dft", "known_error": "On oxides and halides in our tests, it missed measured formation enthalpies by 0.07 eV per atom and volumes by 1% on average. Its competing phases and elements may have used any of our builds. Put on one zero, their energies agreed within 0.13 meV per atom in nine of ten, but about one magnetic run in fifty ended in another state."}, "notes": ["The hull is built from a list of measured and predicted phases of these elements, in the same method. Most of those were relaxed by a learned potential and then loosely by DFT, which in a few left the potential's cell as it was.", "A label such as Cs1 counts that element's sites, in the structure's order.", "Our list of phases has no other structure of this formula, so none was compared.", "The gap in r²SCAN is typically 20 to 30% too narrow, by our tests."], "caution": "Some of these results are doubtful; see the notes after them.", "values": {"formation_energy_eV_per_atom": -1.28, "energy_above_hull_meV_per_atom": 0, "cohesive_energy_eV_per_atom": 3.7, "band_gap_eV": 4.59, "gap_is_direct": true, "least_direct_gap_eV": 4.59, "density_g_per_cm3": 3.73, "volume_Å3_per_atom": 16.93, "magnetic_order": "none", "dimensions_of_bonding": 3, "is_polar": true, "nearest_neighbours_Å": {"H–O": 1.01, "Se–O": 1.62, "As–O": 1.64, "Cs–O": 2.98}, "neighbours": {"Cs1 and Cs4": "10 O at 2.98 to 3.56 Å [1 more O at 3.77 to 3.80 Å]", "Cs2 and Cs3": "11 O at 3.07 to 3.71 Å [1 more O at 3.97 to 4.01 Å]", "H1, H2, H3, H4 and H5": "1 O at 1.01 to 1.03 Å, facing 1 O at 1.51 to 1.65 Å (O–H···O 170 to 180°)", "As": "4 O (1 at 1.64, 2 at 1.71 and 1 at 1.72 Å) [AsO₄ tetrahedron, angles 105 to 115°]", "Se1, Se2 and Se3": "4 O at 1.62 to 1.76 Å [SeO₄ tetrahedron, angles 103 to 114°]", "O1, O7, O8, O9, O10 and O16": "1 Se at 1.62 to 1.63 Å and 3 Cs at 2.98 to 3.52 Å", "O2": "1 H at 1.53 Å (bonded to another atom), 1 Se at 1.66 Å and 3 Cs (1 at 3.34, 1 at 3.54 and 1 at 3.71 Å)", "O3 and O14": "1 H at 1.01 Å, 1 Se at 1.76 Å and 2 Cs at 3.23 to 3.43 Å", "O4 and O6": "1 H at 1.02 to 1.03 Å, 1 As at 1.71 Å and 2 Cs at 3.30 to 3.49 Å", "O5": "1 H at 1.63 Å (bonded to another atom), 1 As at 1.64 Å and 3 Cs (1 at 3.39, 1 at 3.42 and 1 at 3.47 Å)", "O11 and O13": "1 H at 1.51 to 1.52 Å (bonded to another atom), 1 Se at 1.65 Å and 2 Cs at 3.31 to 3.39 Å", "O12": "1 Se at 1.65 Å and 3 Cs (1 at 3.39, 1 at 3.50 and 1 at 3.56 Å)", "O15": "1 H at 1.02 Å, 1 As at 1.72 Å and 3 Cs (1 at 3.40, 1 at 3.54 and 1 at 3.68 Å)"}, "shortest_distances_of_other_pairs_Å": {"Cs–Se": 3.9}, "lowest_mixture_of_other_formulas": [{"formula": "CsHSeO4", "space_group": "P2_1/c", "share_of_atoms": 0.483, "formation_energy_eV_per_atom": -1.202, "structure_is_from": "the Materials Project"}, {"formula": "CsH5As2O8", "space_group": "P2_1/c", "share_of_atoms": 0.276, "formation_energy_eV_per_atom": -1.315, "structure_is_by_analogy": true}, {"formula": "Cs3(HSeO4)(SeO4)", "space_group": "P2_1/m", "share_of_atoms": 0.241, "formation_energy_eV_per_atom": -1.389, "structure_is_from": "the Materials Project"}], "energy_above_that_mixture_meV_per_atom": -2}, "measured": ["Measured: density 3.782 g/cm³ (directly measured)."], "structure": {"cell": {"a": 5.938, "b": 13.9, "c": 11.968, "beta": 96.19}, "sites": [["Cs", "2a", 0.2058, 0, 0.4074], ["Cs", "2a", 0.2231, 0.2565, 0.1364], ["Cs", "2a", 0.2835, 0.0174, 0.8626], ["Cs", "2a", 0.2924, 0.2786, 0.5841], ["H", "2a", 0.1297, 0.6782, 0.3231], ["H", "2a", 0.1096, 0.9192, 0.0887], ["H", "2a", 0.2301, 0.6428, 0.0203], ["H", "2a", 0.3678, 0.6028, 0.6838], ["H", "2a", 0.404, 0.3257, 0.8924], ["As", "2a", 0.2533, 0.7696, 0.1426], ["Se", "2a", 0.2251, 0.7544, 0.6487], ["Se", "2a", 0.2468, 0.5099, 0.8683], ["Se", "2a", 0.2723, 0.5262, 0.3579], ["O", "2a", 0.0207, 0.2014, 0.3574], ["O", "2a", 0.0324, 0.0153, 0.1331], ["O", "2a", 0.0666, 0.6174, 0.3537], ["O", "2a", 0.1431, 0.6648, 0.0853], ["O", "2a", 0.184, 0.7831, 0.2708], ["O", "2a", 0.1574, 0.858, 0.0499], ["O", "2a", 0.2063, 0.4606, 0.2468], ["O", "2a", 0.2448, 0.4719, 0.4755], ["O", "2a", 0.2858, 0.8133, 0.7653], ["O", "2a", 0.2643, 0.8146, 0.5365], ["O", "2a", 0.3411, 0.4182, 0.9475], ["O", "2a", 0.3152, 0.4974, 0.7394], ["O", "2a", 0.3593, 0.6097, 0.9243], ["O", "2a", 0.4279, 0.6622, 0.6493], ["O", "2a", 0.4589, 0.2612, 0.8641], ["O", "2a", 0.4851, 0.0808, 0.6441]], "relaxed_in": "r²SCAN", "before_relaxation": {"source": "a calculated one from the Materials Project", "space_group": "P2_1", "cell": {"a": 6.173, "b": 13.923, "c": 12.217, "beta": 95.3}, "sites": [["Cs", "2a", 0.2015, 0, 0.4019], ["Cs", "2a", 0.2332, 0.2516, 0.1415], ["Cs", "2a", 0.2748, 0.0193, 0.8543], ["Cs", "2a", 0.2958, 0.2768, 0.587], ["H", "2a", 0.137, 0.6784, 0.3167], ["H", "2a", 0.1408, 0.9268, 0.0855], ["H", "2a", 0.2291, 0.6391, 0.0157], ["H", "2a", 0.3564, 0.6005, 0.6832], ["H", "2a", 0.3854, 0.3146, 0.8881], ["As", "2a", 0.2609, 0.7718, 0.1348], ["Se", "2a", 0.2224, 0.7545, 0.646], ["Se", "2a", 0.2313, 0.4997, 0.8704], ["Se", "2a", 0.2747, 0.5243, 0.3585], ["O", "2a", 0.0234, 0.2054, 0.3665], ["O", "2a", 0.0385, 0.0195, 0.1298], ["O", "2a", 0.075, 0.6184, 0.3502], ["O", "2a", 0.1324, 0.6729, 0.0702], ["O", "2a", 0.1779, 0.7847, 0.261], ["O", "2a", 0.212, 0.8703, 0.0472], ["O", "2a", 0.2211, 0.4592, 0.2462], ["O", "2a", 0.2298, 0.4692, 0.4736], ["O", "2a", 0.2783, 0.8069, 0.7669], ["O", "2a", 0.2776, 0.8199, 0.5396], ["O", "2a", 0.2841, 0.3956, 0.9364], ["O", "2a", 0.303, 0.4955, 0.7415], ["O", "2a", 0.3686, 0.5884, 0.9394], ["O", "2a", 0.4144, 0.6578, 0.6431], ["O", "2a", 0.4593, 0.2503, 0.8646], ["O", "2a", 0.4839, 0.0778, 0.6379]]}}, "notes_on_the_results": {"notes": ["DFT reaches this structure both by itself and after a learned potential has taken the relaxation's first steps. No distortion of lower symmetry was looked for, except any that an order of spins or orbitals brings, so the crystal may be unstable against one.", "The crystal's relaxation moved far from the starting structure.", "The formation energy is relative to bcc Cs, H₂ molecules, black As (not its usual form), trigonal Se and O₂ molecules.", "No moments survive from a start with parallel spins.", "The band gap is direct, at Γ."]}, "run_times": {"relaxation_and_ground_state": ["The learned potential PET-MAD, first guess at the structure, which DFT may not use (58 atoms): 46 s on 4 vCPUs (AMD EPYC).", "r²SCAN single point, 3 runs (58 atoms): from 31 s (12 k-points, spin-polarised) to 50 s (40 k-points) on 16 vCPUs (AMD EPYC), summing to 1.9 min.", "r²SCAN relaxation, 2 runs (58 atoms): 31 s (12 k-points, 7 steps) and 31 s (8 k-points, 8 steps) on 16 vCPUs (AMD EPYC).", "r²SCAN single point with band energies, 2 runs (58 atoms, 12 k-points): 24 s (bands at 7 k-points) and 99 s (bands at 78 k-points) on 16 vCPUs (AMD EPYC).", "Together these used 82 vCPU-minutes."]}}